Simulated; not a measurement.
{"formula": "Rb2PtNpO6", "space_group": "I4/mmm", "property": "relaxed structure and formation energy", "method": {"name": "r²SCAN", "program": "dft", "known_error": "On compounds of Pa to Cm in our tests, with or without rVV10, it missed over 50 measured formation enthalpies by 0.07 to 0.08 eV per atom and 147 volumes by 2.2% on average."}, "notes": ["A learned potential took the relaxation's first steps, and DFT finished it. No distortion of lower symmetry was looked for, except any that an order of spins or orbitals brings, so the crystal may be unstable against one.", "The values with spin–orbit coupling rest on a further run, with no atom moved and the spins started along c. All the others leave it out. With Pa to Cm we haven't tested the coupling's effect on the formation energy against measurement, and it can differ much between functionals and between programs.", "The hull is built from a list of measured and predicted phases of these elements, in the same method. Most of those were relaxed by a learned potential and then loosely by DFT, which in a few left the potential's cell as it was.", "In our tests the cohesive energies of 22 transition metals missed by 0.4 eV per atom on average, and a compound carries its elements' errors in proportion.", "In our tests the cohesive energies of Th to Cm missed by up to 1 eV per atom.", "The states at the Fermi level are averaged over about 0.1 eV.", "A label such as O1 counts that element's sites, in the structure's order.", "The formation energy is relative to bcc Rb, fcc Pt, α-Np and O₂ molecules.", "Our list of phases has no other structure of this formula, so none was compared.", "A partly filled 5f shell has several states in r²SCAN, and a calculation can end in one that is up to 0.1 eV per atom above the lowest, with another gap and another ranking of the magnetic orders.", "The moments on neptunium are the spins alone, without the orbital moment, which opposes the spin and is usually as large or larger. The real moments on neptunium, and their order, may be quite different, or they may vanish.", "Neptunium has no stable isotope, so this crystal is radioactive.", "Without a U, r²SCAN can turn an insulating oxide or halide with moments into a metal.", "The magnetic orders were compared without spin–orbit coupling, which is strong on Pt, and can change which is lowest.", "r²SCAN can give a metal moments that are too large, or that the real one lacks, and can choose the wrong order."], "caution": "Some of these results are doubtful; see the notes after them.", "structure": {"cell": {"a": 5.739, "c": 10.24}, "sites": [["Rb", "4d", 0, 0.5, 0.25], ["Pt", "2a", 0, 0, 0], ["Np", "2b", 0, 0, 0.5], ["O", "4e", 0, 0, 0.3199], ["O", "8h", 0.2372, 0.2372, 0]], "relaxed_in": "r²SCAN", "before_relaxation": {"source": "a calculated one from the Alexandria database", "space_group": "I4/mmm", "cell": {"a": 5.756, "c": 10.725}, "sites": [["Rb", "4d", 0, 0.5, 0.25], ["Pt", "2a", 0, 0, 0], ["Np", "2b", 0, 0, 0.5], ["O", "4e", 0, 0, 0.3243], ["O", "8h", 0.2399, 0.2399, 0]]}}, "values": {"formation_energy_eV_per_atom": -1.992, "energy_above_hull_meV_per_atom": 91, "cohesive_energy_eV_per_atom": 4.85, "band_gap_eV": 0.0, "states_at_fermi_level_per_eV_per_atom": 0.23, "unenhanced_sommerfeld_coefficient_mJ_per_K2_per_mol_of_atoms": 0.53, "density_g_per_cm3": 6.88, "volume_Å3_per_atom": 16.86, "magnetic_order": "ferrimagnetic", "kind_of_order_is_decided_in_this_method": true, "net_moment_μB_per_formula_unit": 1.0, "formation_energy_with_spin_orbit_eV_per_atom": -2.036, "band_gap_with_spin_orbit_eV": 0.0, "states_at_fermi_level_with_spin_orbit_per_eV_per_atom": 0.29, "dimensions_of_bonding": 3, "is_polar": false, "nearest_neighbours_Å": {"Np–O": 1.84, "Pt–O": 1.92, "Rb–O": 2.96}, "neighbours": {"Rb": "12 O (4 at 2.96 and 8 at 3.27 Å)", "Pt": "4 O at 1.92 Å [PtO₄ square]", "Np": "6 O (2 at 1.84 and 4 at 2.13 Å, the nearest two 180° apart) [NpO₆ octahedron, uneven bonds]", "O1": "1 Np at 1.84 Å and 4 Rb at 2.96 Å", "O2": "1 Pt at 1.92 Å, 1 Np at 2.13 Å and 4 Rb at 3.27 Å"}, "shortest_distances_of_other_pairs_Å": {"Rb–Pt": 3.85, "Rb–Np": 3.85}, "lowest_mixture_of_other_formulas": [{"formula": "Rb2NpO4", "space_group": "I4/mmm", "share_of_atoms": 0.7, "formation_energy_eV_per_atom": -2.708, "structure_is_from": "the Materials Project"}, {"formula": "PtO2", "space_group": "Pnnm", "share_of_atoms": 0.3, "formation_energy_eV_per_atom": -0.625, "structure_is_from": "the Materials Project"}], "energy_above_that_mixture_meV_per_atom": 91}, "notes_on_the_results": {"notes": ["Through its 4 O, Pt shares corners with 4 Np. Through its 6 O, Np shares corners with 4 Pt. That count leaves out Rb.", "A distortion to a lower symmetry strains the crystal by up to 0.3% and shifts atoms by up to 0.03 Å, which is averaged out in the structure that is given. Before that averaging, Np has 6 O (2 at 1.84, 2 at 2.10 and 2 at 2.17 Å); Pt has 4 O (2 at 1.90 and 2 at 1.95 Å).", "It has no gap, as the valence and conduction bands overlap, by at least 0.45 eV. r²SCAN puts the filled 5f levels of neptunium too high and the empty ones too low, which can close a gap, and then makes its magnetic order unreliable.", "With spin–orbit coupling it has no gap, as the valence and conduction bands, of both spins together, overlap by at least 0.31 eV. Without it there is none, as they overlap by at least 0.45 eV. The two overlaps come from different k-points, so a change in them needn't all be the coupling's."]}, "run_times": {"relaxation_and_ground_state": ["The learned potential PET-OMat, first guess at the structure, which DFT may not use (10 atoms): 7 s on 4 vCPUs (AMD EPYC).", "r²SCAN single point, 16 runs: from 11 s (10 atoms, 200 k-points, light settings) to 73 s (20 atoms, 100 k-points, spin-polarised, light settings) on 4 vCPUs (Intel Xeon), summing to 12 min.", "r²SCAN single point, 27 runs (spin-polarised): from 13 s to 6.3 min (both of those: 20 atoms, 108 k-points, light settings) on 16 vCPUs, summing to 36 min.", "r²SCAN relaxation, 5 runs (spin-polarised): from 44 s (10 atoms, 245 k-points, 8 steps) to 2.7 min (20 atoms, 128 k-points, 7 steps) on 16 vCPUs, summing to 8.8 min.", "r²SCAN single point with band energies, 5 runs (10 atoms, 600 k-points, spin-polarised): from 25 s (bands at 10 k-points) to 56 s (bands at 725 k-points) on 16 vCPUs, summing to 3.5 min.", "r²SCAN single point with density of states (10 atoms, 5×5×5 k-mesh, 10×10×10 k-mesh for the density of states, spin-polarised): 23 s on 16 vCPUs (Intel Xeon).", "r²SCAN+SOC single point with density of states (10 atoms, 5×5×5 k-mesh, 10×10×10 k-mesh for the density of states): 76 s on 16 vCPUs (AMD EPYC).", "r²SCAN+SOC single point with band energies (10 atoms, 5×5×5 k-mesh, bands at 19 k-points): 1.8 min on 16 vCPUs (Intel Xeon).", "Together these used 15 vCPU-hours."]}}